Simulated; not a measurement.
{"formula": "ErPt2", "space_group": "Fd-3m", "property": "relaxed structure and ground state", "method": {"name": "PBE", "program": "VASP 6.6.1", "in_general": "The crystal is relaxed with density functional theory in VASP, a plane-wave PAW code, using PBE, a GGA functional, with spin. DFT starts from a learned potential's guess (PET-MAD or PET-OMat) where that lies near the starting structure, and from the starting structure too where the guess goes far. A few collinear magnetic orders are tried wherever a moment survives, and the relaxation keeps the starting symmetry unless such an order lowers it. All this is at 0 K, for perfectly ordered crystals, without zero-point energy, spin–orbit coupling, a Hubbard U or long-range dispersion forces. VASP gives the energies, forces and stresses, and our own optimiser moves the atoms and the cell, with the stress corrected for the finite cutoff.", "caveats": ["Holding 4f in the core can leave false steps in formation energy against La and Lu, which keep it in the valence. We haven't measured them in PBE. A frozen 4f shell overstates the lanthanides' contraction. In our r²SCAN tests against measured cells, insulators' volumes were typically 2% too large with Pr or Nd and 1 to 2% too small with Dy to Tm, against 0.5% too large with Y, La or Lu.", "Our PAW files hold the 4f electrons of Er in the core, as those of a trivalent ion, so its 4f moments and levels are left out unless a method treats that shell by name."]}, "notes": ["Er is calculated as trivalent, with its 4f electrons held in the core, so their moment and levels are left out.", "Holding 4f in the core can leave false steps in formation energy against La and Lu, which keep it in the valence. We haven't measured them in PBE. A frozen 4f shell overstates the lanthanides' contraction. In our r²SCAN tests against measured cells, insulators' volumes were typically 2% too large with Pr or Nd and 1 to 2% too small with Dy to Tm, against 0.5% too large with Y, La or Lu."], "structure": {"origin_choice": 2, "cell": {"a": 7.658}, "sites": [["Er", "8a", 0.125, 0.125, 0.125], ["Pt", "16d", 0.5, 0.5, 0.5]], "relaxed_in": "PBE", "starting_structure": "a measured one from the Crystallography Open Database", "before_relaxation": {"space_group": "Fd-3m", "origin_choice": 2, "cell": {"a": 7.575}, "sites": [["Er", "8a", 0.125, 0.125, 0.125], ["Pt", "16d", 0.5, 0.5, 0.5]]}}, "values": {"volume_Å3_per_atom": 18.71, "density_g_per_cm3": 16.49, "formation_energy_eV_per_atom": -1.107, "band_gap_eV": 0.0, "magnetic_order_without_4f_moments": "none"}, "measured": ["Measured at an unlisted temperature: a = 7.575 Å (Transactions of the Metallurgical Society of AIME 236, 1509, 1966; COD 1524291). The relaxed volume is 3.3% larger."], "notes_on_the_results": {"notes": ["Relaxed ErPt₂: space group Fd-3m, 6 atoms in the primitive cell, 18.71 Å³ per atom, 16.49 g/cm³", "Neighbours: Er has 12 Pt at 3.17 Å and 4 Er at 3.32 Å. Pt has 6 Pt at 2.71 Å and 6 Er at 3.17 Å [icosahedron].", "Formation energy: −1.107 eV per atom, from hcp Er (space group P6_3/mmc) and fcc Pt (space group Fm-3m).", "Magnetism: no moments. No lower state came from starting with parallel spins. Er's 4f moment is left out, since its 4f electrons are held in the core.", "Band gap (PBE): none, so it is a metal. The density of states at the Fermi level, averaged over about 0.1 eV, is 0.60 per eV per atom."]}, "run_times": {"this_calculation": ["VASP, PBE single point, 4 runs (6 atoms): from 13 s (6×6×6 k-mesh, light settings) to 2.5 min (4×4×4 k-mesh, spin-polarised, light settings) on 16 vCPUs (AMD EPYC), summing to 3.5 min.", "The learned potential PET-OMat, finite-difference Hessian to precondition DFT's relaxation (6 atoms): 7 s on 4 vCPUs (AMD EPYC).", "VASP, PBE relaxation (6 atoms, 6×6×6 k-mesh, 2 steps): 28 s on 16 vCPUs (AMD EPYC).", "VASP, PBE single point with band energies (6 atoms, 432 k-points, bands at 45 k-points): 28 s on 16 vCPUs (AMD EPYC).", "Together these used 72 vCPU-minutes."]}}